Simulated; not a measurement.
{"formula": "Rb2ZnO2", "space_group": "P2_1/c", "property": "Bader charges", "method": {"name": "r²SCAN, with Bader's analysis of the density", "program": "our DFT code", "known_error": "In our tests on over 100 crystals, our DFT code's and VASP's mean charges of an element differed by 0.01 e in the median, and by about 0.3 e at most, in perchlorates, where our DFT code's match a calculation with all the electrons."}, "notes": ["Sites are numbered by element in the order of the structure's list, and are given only where an element's atoms differ by 0.05 e or more.", "A Bader charge is not an oxidation state: in a salt it's usually smaller, and in an alloy it also counts how the atoms share the space.", "Our own script averages the atoms' charges, and gives any maximum of the density on a bond between two like atoms of a non-metal or metalloid to those atoms.", "The remaining notes are on the crystal's structure and ground state.", "The gap of an oxide of Zn, Cd, In or tetravalent Sn in r²SCAN is often half the real one."], "values": {"mean_charges_e": {"Rb": 0.81, "Zn": 1.1, "O": -1.36}, "charges_of_unlike_sites_e": {"Zn1": 1.15, "Zn2": 1.05}, "mean_basin_volumes_Å3": {"Rb": 27.2, "Zn": 13.5, "O": 18.5}}, "structure": {"cell": {"a": 9.543, "b": 6.313, "c": 15.943, "beta": 118.94}, "sites": [["Rb", "4e", 0.0652, 0.0652, 0.1198], ["Rb", "4e", 0.1809, 0.5842, 0.2609], ["Rb", "4e", 0.3583, 0.6778, 0.5273], ["Rb", "4e", 0.4191, 0.133, 0.663], ["Zn", "4e", 0.0873, 0.0528, 0.4597], ["Zn", "4e", 0.2572, 0.1254, 0.3693], ["O", "4e", 0.1164, 0.603, 0.8583], ["O", "4e", 0.1342, 0.6319, 0.0721], ["O", "4e", 0.2416, 0.2215, 0.9705], ["O", "4e", 0.358, 0.1909, 0.2999]], "relaxed_in": "r²SCAN", "starting_structure": "a measured one from the Crystallography Open Database"}, "ground_state": {"method": "r²SCAN", "program": "our DFT code", "energy_above_hull_meV_per_atom": 0, "magnetic_order": "none"}, "run_times": {"this_property": ["Our DFT code, r²SCAN single point with Bader charges (40 atoms, 48 k-points): 35 s on 16 vCPUs (AMD EPYC)."]}}